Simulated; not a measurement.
{"material": "amorphous Hf₅₈Ta₂₈Zr₉Al₅ oxide", "family": "amorphous high-κ oxides", "design": {"base": "Hf", "second": "Ta", "second_percent": 28, "third": "Al", "third_percent": 5, "fourth": "Zr", "fourth_percent": 9, "nitrogen": 0}, "nominal_atomic_percent": {"Al": 1.61, "Hf": 18.62, "O": 67.9, "Ta": 8.99, "Zr": 2.89}, "method": "One cell of this glass, which learned potentials quenched from the melt and DFT then relaxed. One cell's values scatter about the glass's. Springs kept the hot anions from pairing. So fast a quench leaves more disorder than a real glass has, and the composition may really crystallise or unmix. VASP then calculated the cells in r²SCAN+rVV10 at one k-point, without spin. A cell counts as relaxed if no force is over 0.15 eV/Å. A learned potential proposes how the ions follow a strain or a field, and directions in which it slides are pinned. That can leave one cell's modulus a fifth too high. The moduli are Voigt's averages, an upper bound. Neighbours are counted within 1.32 times the cation's usual distance to its three nearest anions, and their means are over the cations. The mean bond length averages each kind of bond's median. The formation energy is from the elements' crystals and molecules, whose runs had their own cutoff and k-meshes, with no correction. The electrons' responses are plain r²SCAN's. The spectrum is of independent electrons on a finer mesh, with the empty bands raised by HSE06's shift. Tauc's line is fitted where α is 30,000 to 200,000 per cm, and no gap is given where it ends well below the cells' lowest transitions. The index is at 633 nm, from ε∞ in a finite field, with that spectrum's dispersion.", "check_against_measurements": {"summary": "Against measurements on dense films and bulk glasses of oxides and oxynitrides, this method's mean error, and its root-mean-square error in a change, were: density 1% low and 5% (45 cases); Young's modulus 18% low and 21% (29 cases); index 1% high and 3% (34 cases); dielectric constant κ 3% low and 37% (76 cases); Tauc gap 13% low and 23% (31 cases, and 1 with no value). Over amorphous materials of all sorts, they were 1% high and 2% for 50 bond lengths, and 1% high and 13% for 53 coordination numbers. No formation energy or thermal conductivity was compared.", "properties": {"density": {"bar": "met", "least_change_taken_as_resolved": "12%"}, "Young's modulus": {"bar": "missed, with an error in a change of 21% (23% among films), against a bar of 11% and 64% for predicting no change", "least_change_taken_as_resolved": "26%"}, "refractive index": {"bar": "missed, with an error in a change of 4.1% among films, against a bar of 3.5% and 19% for predicting no change", "least_change_taken_as_resolved": "7%"}, "dielectric constant κ": {"bar": "missed, with an error in a change of 37% (45% among films), against a bar of 15% and 90% for predicting no change", "least_change_taken_as_resolved": "57%"}, "Tauc gap": {"bar": "missed, with an error in a change of 23%, against a bar of 9% and 39% for predicting no change", "least_change_taken_as_resolved": "26%"}, "mean bond length": {"bar": "missed, with an error in a change of 2.7% among films, against a bar of 2% and 22% for predicting no change", "least_change_taken_as_resolved": "4%"}, "mean coordination number": {"bar": "missed, with an error in a change of 13% (15% among films), against a bar of 10% and 69% for predicting no change", "least_change_taken_as_resolved": "17%"}}}, "atoms_in_the_cell": {"Al": 1, "Hf": 19, "O": 68, "Ta": 9, "Zr": 3}, "density_g_per_cm3": 8.234, "mean_coordination": 6.062, "mean_bond_length_angstrom": 2.076, "formation_energy_ev_per_atom": -3.482, "static_dielectric_constant": 17.066, "refractive_index": 2.077, "tauc_gap_ev": 4.997, "electronic_dielectric_constant": 4.172, "hse06_gap_between_levels_at_gamma_ev": 5.08, "failures": ["It gave no elastic constants. They came out unstable, which this method's noise can cause."], "structure_from_the_learned_potential": {"cubic_cell_side_angstrom": 10.889, "positions_angstrom": {"Al": [[0.455, 4.08, 6.556]], "Hf": [[2.668, 1.655, 8.27], [4.507, 8.985, 4.791], [9.264, 2.707, 1.384], [10.754, 10.365, 6.811], [1.426, 4.136, 3.292], [8.781, 3.169, 4.491], [2.467, 9.059, 8.094], [7.852, 9.412, 1.361], [6.38, 4.284, 6.315], [3.804, 4.686, 10.736], [10.331, 1.031, 9.787], [6.586, 2.686, 9.982], [7.999, 10.153, 5.111], [3.31, 4.822, 7.325], [1.176, 7.158, 5.361], [2.269, 7.531, 10.878], [3.863, 1.952, 4.802], [5.388, 10.705, 7.445], [10.295, 10.802, 2.921]], "O": [[7.774, 4.323, 9.819], [6.217, 10.372, 0.828], [4.336, 3.693, 5.957], [10.432, 3.069, 10.56], [3.707, 6.38, 1.179], [10.382, 4.494, 8.008], [4.291, 9.036, 6.891], [7.491, 10.851, 7.479], [4.0, 8.501, 10.138], [3.642, 3.528, 8.965], [9.067, 9.044, 6.587], [8.367, 1.73, 9.357], [5.846, 5.417, 2.661], [8.251, 8.873, 10.372], [5.632, 7.263, 4.262], [6.084, 9.326, 9.041], [1.805, 3.078, 7.163], [9.853, 10.162, 8.742], [3.248, 5.043, 3.533], [1.363, 1.328, 9.692], [2.204, 3.98, 1.176], [0.819, 6.106, 3.639], [0.847, 6.432, 1.1], [7.648, 5.594, 7.482], [6.626, 3.277, 4.564], [8.523, 3.517, 6.486], [2.155, 2.573, 4.222], [10.726, 4.102, 1.957], [1.013, 8.641, 6.727], [7.67, 5.588, 5.037], [0.459, 8.596, 3.95], [4.184, 1.21, 6.727], [10.149, 6.553, 5.958], [9.21, 6.62, 2.688], [1.976, 5.51, 9.975], [5.048, 5.882, 9.731], [5.113, 5.769, 6.998], [7.328, 2.275, 0.995], [1.693, 0.064, 7.297], [6.005, 10.25, 5.408], [5.233, 3.48, 0.498], [10.156, 1.449, 7.513], [8.17, 4.008, 2.695], [8.15, 1.324, 5.452], [3.111, 7.423, 4.731], [7.98, 8.042, 4.596], [3.128, 7.027, 8.011], [9.622, 1.863, 3.164], [9.902, 9.071, 1.781], [6.938, 7.83, 1.971], [1.211, 0.435, 2.574], [6.906, 8.021, 7.282], [9.075, 7.317, 8.394], [10.138, 10.717, 4.954], [8.121, 10.417, 3.143], [3.508, 10.7, 4.282], [1.702, 8.625, 1.596], [5.58, 0.97, 9.486], [4.113, 8.598, 2.753], [1.327, 8.66, 9.614], [1.665, 5.399, 6.293], [3.544, 0.079, 0.722], [3.656, 10.653, 8.793], [10.708, 3.805, 4.913], [9.96, 5.733, 10.511], [4.831, 2.051, 3.096], [9.742, 0.72, 0.83], [6.531, 2.796, 7.792]], "Ta": [[9.035, 5.385, 8.914], [8.14, 9.087, 8.548], [7.401, 6.573, 3.31], [4.179, 6.565, 3.055], [0.009, 7.525, 2.46], [0.591, 4.644, 0.201], [8.413, 7.027, 6.292], [8.284, 1.85, 7.354], [4.852, 10.298, 10.463]], "Zr": [[2.786, 10.209, 2.368], [6.148, 3.318, 2.428], [5.123, 7.322, 8.411]]}}, "structure_relaxed_by_dft": {"cubic_cell_side_angstrom": 10.893, "positions_angstrom": {"Al": [[0.47, 4.078, 6.55]], "Hf": [[2.679, 1.657, 8.281], [4.504, 8.995, 4.805], [9.269, 2.671, 1.401], [10.759, 10.372, 6.833], [1.437, 4.144, 3.29], [8.798, 3.145, 4.495], [2.466, 9.062, 8.086], [7.866, 9.464, 1.346], [6.381, 4.284, 6.315], [3.796, 4.671, 10.748], [10.325, 1.022, 9.796], [6.584, 2.682, 9.996], [8.003, 10.163, 5.122], [3.309, 4.831, 7.335], [1.184, 7.166, 5.359], [2.263, 7.517, 10.875], [3.863, 1.953, 4.814], [5.398, 10.718, 7.455], [10.303, 10.775, 2.949]], "O": [[7.77, 4.315, 9.801], [6.214, 10.392, 0.813], [4.343, 3.691, 5.962], [10.429, 3.04, 10.575], [3.709, 6.391, 1.17], [10.397, 4.502, 7.998], [4.289, 9.036, 6.903], [7.504, 10.855, 7.496], [3.987, 8.497, 10.108], [3.658, 3.517, 8.977], [9.071, 9.047, 6.6], [8.357, 1.712, 9.37], [5.873, 5.447, 2.662], [8.246, 8.87, 10.379], [5.639, 7.309, 4.251], [6.082, 9.333, 9.039], [1.813, 3.091, 7.186], [9.854, 10.159, 8.751], [3.258, 5.055, 3.52], [1.361, 1.318, 9.691], [2.214, 3.991, 1.187], [0.823, 6.114, 3.636], [0.848, 6.42, 1.093], [7.65, 5.593, 7.479], [6.642, 3.287, 4.565], [8.516, 3.526, 6.484], [2.155, 2.585, 4.235], [10.735, 4.084, 1.958], [1.014, 8.65, 6.716], [7.645, 5.617, 5.039], [0.484, 8.621, 3.939], [4.178, 1.207, 6.738], [10.163, 6.575, 5.956], [9.223, 6.622, 2.708], [1.976, 5.496, 9.971], [5.017, 5.884, 9.726], [5.118, 5.77, 6.999], [7.33, 2.271, 0.995], [1.701, 0.061, 7.305], [6.006, 10.256, 5.429], [5.249, 3.496, 0.503], [10.155, 1.446, 7.529], [8.194, 3.965, 2.697], [8.147, 1.324, 5.466], [3.123, 7.428, 4.737], [7.994, 8.067, 4.601], [3.114, 7.012, 7.986], [9.646, 1.833, 3.179], [9.899, 9.065, 1.788], [6.96, 7.866, 1.958], [1.201, 0.448, 2.558], [6.913, 8.031, 7.28], [9.073, 7.314, 8.4], [10.132, 10.704, 4.975], [8.13, 10.426, 3.155], [3.505, 10.716, 4.286], [1.698, 8.625, 1.581], [5.575, 0.97, 9.477], [4.09, 8.61, 2.763], [1.321, 8.645, 9.604], [1.681, 5.386, 6.251], [3.538, 0.077, 0.721], [3.651, 10.658, 8.799], [10.712, 3.802, 4.917], [9.953, 5.712, 10.521], [4.83, 2.072, 3.108], [9.701, 0.677, 0.826], [6.527, 2.787, 7.795]], "Ta": [[9.039, 5.384, 8.907], [8.138, 9.092, 8.552], [7.413, 6.624, 3.313], [4.194, 6.581, 3.047], [0.029, 7.533, 2.449], [0.576, 4.633, 0.203], [8.419, 7.033, 6.294], [8.277, 1.859, 7.368], [4.838, 10.296, 10.455]], "Zr": [[2.774, 10.225, 2.373], [6.159, 3.331, 2.435], [5.121, 7.325, 8.4]]}}, "run_times": ["melt and quench on the learned potential PET-MAD-S 1.6 (with VASP's single points, to correct its pressure), 6 runs (96 to 100 atoms): 3,994 to 6,217 s each on 4 vCPUs (AMD EPYC, Intel Xeon).", "r²SCAN+rVV10 relaxation in VASP, 6 runs (96 to 100 atoms): 248 to 833 s each on 16 vCPUs (AMD EPYC, Intel Xeon).", "r²SCAN response to a field in VASP, 4 runs (96 to 100 atoms): 869 to 1,505 s each on 16 vCPUs (AMD EPYC, Intel Xeon).", "r²SCAN+rVV10 force constants in VASP, 4 runs (96 to 100 atoms): 396 to 1,139 s each on 16 vCPUs (AMD EPYC, Intel Xeon).", "r²SCAN+rVV10 elastic constants in VASP, with no result, 2 runs: 1,178 to 1,482 s each on 16 vCPUs (Intel Xeon).", "HSE06 levels in VASP, 4 runs (96 to 100 atoms): 171 to 218 s each on 16 vCPUs (AMD EPYC, Intel Xeon).", "r²SCAN optical spectrum in VASP, 4 runs (96 to 100 atoms): 606 to 792 s each on 16 vCPUs (AMD EPYC, Intel Xeon).", "r²SCAN+rVV10 elastic constants in VASP, 4 runs (96 to 100 atoms): 997 to 1,301 s each on 16 vCPUs (Intel Xeon)."]}